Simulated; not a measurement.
{"formula": "NbVO4", "space_group": "Cmm2", "property": "Bader charges", "method": {"name": "r²SCAN+U (U = 1 eV on V), with Bader's analysis of the density", "program": "our DFT code", "known_error": "In our tests on over 100 crystals, our DFT code's and VASP's mean charges of an element differed by 0.01 e in the median, and by about 0.3 e at most, in perchlorates, where our DFT code's match a calculation with all the electrons."}, "notes": ["A Bader charge is not an oxidation state: in a salt it's usually smaller, and in an alloy it also counts how the atoms share the space.", "Our own script averages the atoms' charges, and gives any maximum of the density on a bond between two like atoms of a non-metal or metalloid to those atoms.", "The remaining notes are on the crystal's structure and ground state.", "In our tests on oxides, the gap in r²SCAN with a U missed measured ones by 0.5 eV on average, and was about as often too wide as too narrow.", "r²SCAN+U can choose the wrong magnetic order, or give one to a crystal that really has none."], "caution": "The crystal's structure or ground state is in some doubt; see the notes after the results.", "values": {"mean_charges_e": {"Nb": 2.86, "V": 2.03, "O": -1.22}, "mean_basin_volumes_Å3": {"Nb": 9.0, "V": 7.9, "O": 12.5}}, "structure": {"cell": {"a": 6.504, "b": 6.677, "c": 3.077}, "sites": [["Nb", "2a", 0, 0, 0], ["V", "2b", 0, 0.5, 0.4561], ["O", "4d", 0.3003, 0, 0.9463], ["O", "4e", 0, 0.1953, 0.4558]], "relaxed_in": "r²SCAN+U (U = 1 eV on V)", "starting_structure": "a calculated one from the Materials Project"}, "ground_state": {"method": "r²SCAN+U", "program": "our DFT code", "energy_above_hull_meV_per_atom": 34, "magnetic_order": "antiferromagnetic"}, "notes_on_the_results": {"notes": ["The remaining notes are on the crystal's structure and ground state.", "The crystal lies 34 meV per atom above another structure of this formula, one from OQMD in space group C2/m."]}, "run_times": {"this_property": ["Our DFT code, r²SCAN+U single point with Bader charges (12 atoms, 288 k-points, spin-polarised): 20 s on 16 vCPUs (AMD EPYC)."]}}